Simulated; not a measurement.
{"formula": "Sc6Au5In", "space_group": "Immm", "property": "Bader charges", "method": {"name": "r²SCAN, with Bader's analysis of the density", "program": "our DFT code", "known_error": "In our tests on over 100 crystals, our DFT code's and VASP's mean charges of an element differed by 0.01 e in the median, and by about 0.3 e at most, in perchlorates, where our DFT code's match a calculation with all the electrons."}, "notes": ["A Bader charge is not an oxidation state: in a salt it's usually smaller, and in an alloy it also counts how the atoms share the space.", "Our own script averages the atoms' charges, and gives any maximum of the density on a bond between two like atoms of a non-metal or metalloid to those atoms.", "Electrons between the atoms, as in an electride, count as an atom's unless the density has a maximum there.", "The values leave out spin–orbit coupling."], "values": {"mean_charges_e": {"Sc": 1.62, "Au": -1.77, "In": -0.85}, "mean_basin_volumes_Å3": {"Sc": 11.3, "Au": 28.8, "In": 26.0}}, "structure": {"cell": {"a": 4.801, "b": 6.846, "c": 14.488}, "sites": [["Sc", "4g", 0, 0.2352, 0], ["Sc", "8l", 0, 0.2558, 0.3283], ["Au", "2b", 0, 0.5, 0.5], ["Au", "4i", 0, 0, 0.1684], ["Au", "4j", 0.5, 0, 0.3477], ["In", "2c", 0.5, 0.5, 0]], "relaxed_in": "r²SCAN", "starting_structure": "a calculated one from the Alexandria database"}, "ground_state": {"method": "r²SCAN", "program": "our DFT code", "energy_above_hull_meV_per_atom": 14, "magnetic_order": "none"}, "run_times": {"this_property": ["Our DFT code, r²SCAN single point with Bader charges (12 atoms, 432 k-points): 12 s on 16 vCPUs (AMD EPYC)."]}}